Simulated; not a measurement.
{"formula": "MnNi2Cu", "space_group": "P4/mmm", "property": "Bader charges", "method": {"name": "r²SCAN, with Bader's analysis of the density", "program": "our DFT code", "known_error": "In our tests on over 100 crystals, our DFT code's and VASP's mean charges of an element differed by 0.01 e in the median, and by about 0.3 e at most, in perchlorates, where our DFT code's match a calculation with all the electrons."}, "notes": ["A Bader charge is not an oxidation state: in a salt it's usually smaller, and in an alloy it also counts how the atoms share the space.", "Our own script averages the atoms' charges, and gives any maximum of the density on a bond between two like atoms of a non-metal or metalloid to those atoms.", "Electrons between the atoms, as in an electride, count as an atom's unless the density has a maximum there.", "The remaining notes are on the crystal's structure and ground state.", "r²SCAN can give a metal moments that are too large, or that the real one lacks, and can choose the wrong order."], "values": {"mean_charges_e": {"Mn": 0.68, "Ni": -0.26, "Cu": -0.16}, "mean_basin_volumes_Å3": {"Mn": 10.3, "Ni": 11.9, "Cu": 11.6}}, "structure": {"cell": {"a": 3.633, "c": 3.465}, "sites": [["Mn", "1a", 0, 0, 0], ["Ni", "2e", 0, 0.5, 0.5], ["Cu", "1c", 0.5, 0.5, 0]], "relaxed_in": "r²SCAN", "starting_structure": "a calculated one from the Alexandria database"}, "ground_state": {"method": "r²SCAN", "program": "our DFT code", "energy_above_hull_meV_per_atom": 41, "magnetic_order": "ferromagnetic"}, "run_times": {"this_property": ["Our DFT code, r²SCAN single point with Bader charges (4 atoms, 4,394 k-points, spin-polarised): 1.7 min on 4 vCPUs (AMD EPYC)."]}}